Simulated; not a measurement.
{"what": "The passage of one Rh atom through monolayer InSe with no defect.", "series": ["Metals through monolayer InSe with no defect (the metal changes)", "Rh through openings in monolayer InSe (the opening changes)", "Rh through sheets with no defect (the sheet changes)"], "method": "Plane-wave PAW DFT in our DFT code, with a smooth cutoff about 450 eV, Gaussian smearing of 0.01 eV, a dipole correction and a search for lower electronic states at each minimum and top. Structures, and every value that names no other method, are from r²SCAN+rVV10 on Γ alone, at its own lattice constant. The values of HSE06+rVV10, rev-vdW-DF2, RPBE are single points at those structures, and not their own minima or saddles. HSE06's rVV10 has our DFT code's own fitted damping. RPBE has no dispersion. Each value under energies includes the change that r²SCAN+rVV10 gave on a Γ-centred 3×3 k-mesh. The periodic cell is neutral, with one guest, and the sheet free-standing, with no substrate, metal film or field. Energies are static, with no zero-point or thermal terms, and with collinear spin and no spin–orbit coupling.", "search": "The learned potential PET-MAD-S 1.6 proposed the structures: it dropped the atom on up to ten spots of each face (or of one, where they're alike) and put it at 16 random places in the sheet, all within 2.9 Å of the cell's middle, and relaxed 3 ways through, of which 2 had their minima relaxed in DFT. The minima and tops given here were then relaxed in r²SCAN+rVV10, with every atom free and the cell fixed, the tops by a climbing elastic band. The atom was also dropped on any of the usual sites that those lacked in r²SCAN+rVV10 itself. The path is the lowest over all those hops, which may be joined through copies by symmetry. Hops that looked far lower than the highest weren't climbed. No path was tried on which the atom stays behind in place of one of the sheet's, so a lower route may exist.", "lab_check": "The barriers are unchecked, as we found no measured one for a metal's passage through a known opening. Against related measurements, mostly on supported sheets or bulk crystals, r²SCAN+rVV10 missed two of our marks. Taking a top under the free atom's energy plus 0.3 eV as passable, it gave 4 of 5 reported outcomes (3 of them inferred with DFT's help), but not the only one that was blocked, Au at bilayer silica. For K on graphene it gave a binding 46% (0.46 eV) stronger, and a height just over 7% lower, than those on graphite, against marks of 25% and 7%. It met our marks on 6 bond lengths in graphene's holes (1.2% off on average; 4 are EXAFS fits of N-doped carbon powders) and on adatoms' sites and magnetism (5 of 6 right, but not Co's site).", "known_errors": "The search can miss a lower path or minimum. A second one, with other random starts and twice the effort, moved 5 of 58 random cases' barriers by over 0.1 eV: one down by 0.4 eV (53%), and four up by 8 to 14%. Another learned potential led DFT to a barrier over 0.1 eV lower in 2 of 27 (by 4 to 5%), and to such a deeper minimum in 1 of 28 (by 7% of its binding). Cells about twice as large moved 10 barriers by 0.05 eV on average (1.5% of their mean, but 45% of the smallest), and their binding energies by up to 7%, though the cases that depend most on the k-mesh weren't among them. In 4 cases VASP, on the same structures, differed by up to 0.02 eV in the barrier (at most 8%) and up to 0.13 eV in the binding energy (29% of that one).", "definitions": "A minimum counts if the guest has pulled none of the sheet's atoms from its place, or else only where no other was found. A landing is the lowest such one that an atom dropped from that side relaxed into, which can lie within the sheet, or at which the proposed paths stopped at over 3.2 Å from the middle on that side, if the way from there has the same top. A barrier is the path's top over that landing, so it leaves out the energy to get away again afterwards. The binding energy is the free atom's and the empty sheet's, less that of the deepest minimum that counts, which needn't lie on the path. A height is over the sheet's middle plane, as that lies about the atom. The solid metal is fcc Rh. An atom is out of its place if it has lost over half of its bonds or, except at a landing, if the guest has taken its site. Such exchanges weren't searched for, and can lie much deeper.", "empty_sheet": {"cell": "In32Se32", "unstrained_lattice_constant_A": 4.007, "faces_are_alike": true, "widest_straight_channel_radius_to_the_nuclei_A": 2.31, "cell_moment_muB": {"r²SCAN+rVV10": 0.0, "HSE06+rVV10": 0.0, "rev-vdW-DF2": 0.0, "RPBE": 0.0}, "highest_filled_and_lowest_empty_level_from_the_upper_vacuum_eV": {"r²SCAN+rVV10": [-6.32, -4.19], "HSE06+rVV10": [-6.59, -4.11]}}, "free_atom_moment_muB": {"r²SCAN+rVV10": 3.0, "HSE06+rVV10": 3.0, "rev-vdW-DF2": 3.0, "RPBE": 3.0}, "outcome": "A trap lies on the path, out of which the atom has to climb about 1.2 eV in r²SCAN+rVV10, more than the barrier from above.", "energies": {"barrier_from_above_eV": {"r²SCAN+rVV10": 0.45, "HSE06+rVV10": 0.38, "rev-vdW-DF2": 0.48, "RPBE": 0.61}, "binding_energy_eV": {"r²SCAN+rVV10": 4.94, "HSE06+rVV10": 4.71, "rev-vdW-DF2": 5.1, "RPBE": 4.05}, "top_over_the_free_atom_eV": {"r²SCAN+rVV10": -2.98, "HSE06+rVV10": -2.71, "rev-vdW-DF2": -3.36, "RPBE": -2.29}, "top_over_the_deepest_minimum_eV": {"r²SCAN+rVV10": 1.96, "HSE06+rVV10": 2.0, "rev-vdW-DF2": 1.75, "RPBE": 1.75}, "deepest_minimum_over_the_solid_metal_eV": {"r²SCAN+rVV10": 0.85}, "top_over_the_solid_metal_eV": {"r²SCAN+rVV10": 2.81}}, "agreement": {"barrier_from_above": "The 4 functionals span 0.23 eV (51% of r²SCAN+rVV10's value), and agree on the sign.", "binding_energy": "The 4 functionals span 1.05 eV (21% of r²SCAN+rVV10's value), and agree on the sign.", "top_over_the_free_atom": "The 4 functionals span 1.07 eV (36% of r²SCAN+rVV10's value), and agree on the sign."}, "landing_from_above": {"height_A": 2.71, "nearest_neighbours_A": {"Se": [2.3, 2.63, 2.63], "In": [2.56, 2.56]}, "guest_hirshfeld_moment_muB": 0.56, "guest_bader_charge_e": -0.16, "sheet_bonds_opened": ["In–Se from 2.64 to 3.18 Å", "In–Se from 2.64 to 3.18 Å"], "largest_move_of_a_sheet_atom_A": 0.71, "cell_moment_muB": {"r²SCAN+rVV10": 1.0, "HSE06+rVV10": 1.0, "rev-vdW-DF2": 1.0, "RPBE": 1.0}, "highest_filled_and_lowest_empty_level_from_the_upper_vacuum_eV": {"r²SCAN+rVV10": [-5.76, -4.74], "HSE06+rVV10": [-6.19, -4.32]}}, "deepest_minimum": {"height_A": 0.0, "nearest_neighbours_A": {"In": [2.73, 2.73, 2.73, 2.73, 2.73, 2.73], "Se": [2.78, 2.78]}, "guest_hirshfeld_moment_muB": 0.5, "guest_bader_charge_e": -0.56, "largest_move_of_a_sheet_atom_A": 0.11, "cell_moment_muB": {"r²SCAN+rVV10": 1.0, "HSE06+rVV10": 1.0, "rev-vdW-DF2": 1.0, "RPBE": 1.0}, "highest_filled_and_lowest_empty_level_from_the_upper_vacuum_eV": {"r²SCAN+rVV10": [-5.39, -4.66], "HSE06+rVV10": [-5.67, -4.36]}}, "top_of_the_path": {"height_A": 1.83, "nearest_neighbours_A": {"In": [2.47, 2.66, 2.66], "Se": [2.51, 2.51, 2.73]}, "guest_hirshfeld_moment_muB": 0.6, "guest_bader_charge_e": -0.2, "largest_move_of_a_sheet_atom_A": 0.58, "cell_moment_muB": {"r²SCAN+rVV10": 1.0, "HSE06+rVV10": 1.0, "rev-vdW-DF2": 1.0, "RPBE": 1.0}, "highest_filled_and_lowest_empty_level_from_the_upper_vacuum_eV": {"r²SCAN+rVV10": [-5.67, -4.95], "HSE06+rVV10": [-6.01, -4.55]}, "energy_of_bending_the_sheet_alone_eV": 1.03}, "path": {"about": "From above to below, in r²SCAN+rVV10, without the finer mesh. Energies count from the landing from above, and the images' include the smearing's entropy.", "steps": [{"minimum_eV": 0.0, "height_A": 2.71, "nearest_neighbours_A": {"Se": [2.3, 2.63, 2.63], "In": [2.56, 2.56]}}, {"hop": "climbed", "top_eV": 0.49, "images_height_A": [2.71, 2.33, 1.83, 1.12, 0.57, 0.17, -0.13], "images_eV": [0.0, 0.28, 0.49, 0.25, -0.22, -0.66, -0.7], "images_cell_moment_muB": [1.0, 1.0, 1.0, 1.0, 1.0, 1.0, 1.0]}, {"minimum_eV": -0.7, "height_A": -0.13, "nearest_neighbours_A": {"In": [2.65, 2.65, 2.66, 2.69, 2.69, 2.69]}}, {"hop": "climbed", "top_eV": 0.49, "images_height_A": [-0.09, -0.18, -0.43, -0.81, -1.27, -1.82, -2.37, -2.71], "images_eV": [-0.7, -0.61, -0.41, 0.07, 0.3, 0.49, 0.23, 0.0], "images_cell_moment_muB": [1.0, 1.0, 1.0, 1.0, 1.0, 1.0, 1.0, 1.0]}, {"minimum_eV": 0.0, "height_A": -2.71, "nearest_neighbours_A": {"Se": [2.3, 2.63, 2.63], "In": [2.56, 2.56]}}], "higher_paths_tops_eV": [0.53]}, "structures": {"about": "Cartesian positions in Å, from r²SCAN+rVV10, of the guest and of 24 of the sheet's atoms about its way.", "cell": [[16.03, 0.0, 0.0], [-8.015, 13.882, 0.0], [0.0, 0.0, 19.0]], "empty": ["In 0.00 2.31 1.39", "In 0.00 2.31 -1.39", "Se 2.00 1.16 2.67", "Se 2.00 1.16 -2.67", "Se 0.00 4.63 2.67", "Se 0.00 4.63 -2.67", "In 2.00 -1.16 1.39", "In 2.00 -1.16 -1.39", "Se 4.01 -2.31 2.67", "Se 4.01 -2.31 -2.67", "In 4.01 2.31 1.39", "In 4.01 2.31 -1.39", "Se -4.01 -2.31 2.67", "Se -4.01 -2.31 -2.67", "In -4.01 2.31 1.39", "In -4.01 2.31 -1.39", "Se -2.00 1.16 2.67", "Se -2.00 1.16 -2.67", "In 0.00 -4.63 1.39", "In 0.00 -4.63 -1.39", "In -2.00 -1.16 1.39", "In -2.00 -1.16 -1.39", "Se 0.00 -2.31 2.67", "Se 0.00 -2.31 -2.67"], "landing_from_above": ["Rh -0.37 0.21 2.77", "In 0.03 2.31 1.36", "In 0.02 2.34 -1.43", "Se 2.12 1.06 2.81", "Se 2.00 1.14 -2.70", "Se 0.01 4.60 2.66", "Se 0.00 4.65 -2.72", "In 2.05 -1.18 1.40", "In 2.00 -1.16 -1.39", "Se 4.07 -2.35 2.66", "Se 4.01 -2.32 -2.66", "In 3.98 2.31 1.35", "In 4.00 2.30 -1.44", "Se -3.98 -2.31 2.66", "Se -4.03 -2.32 -2.72", "In -3.98 2.30 1.48", "In -3.98 2.30 -1.32", "Se -2.32 1.34 3.27", "Se -2.00 1.16 -2.66", "In 0.00 -4.60 1.35", "In 0.01 -4.61 -1.44", "In -1.99 -1.18 1.36", "In -2.02 -1.19 -1.43", "Se 0.14 -2.36 2.81", "Se 0.01 -2.30 -2.70"], "deepest_minimum": ["Rh -2.00 1.16 0.00", "In 0.00 2.32 1.43", "In 0.00 2.32 -1.43", "Se 2.01 1.15 2.68", "Se 2.01 1.16 -2.68", "Se 0.00 4.64 2.68", "Se 0.00 4.64 -2.68", "In 2.00 -1.15 1.39", "In 2.00 -1.15 -1.39", "Se 4.00 -2.31 2.66", "Se 4.00 -2.31 -2.66", "In 4.01 2.32 1.39", "In 4.01 2.32 -1.39", "Se -4.01 -2.32 2.68", "Se -4.01 -2.32 -2.68", "In -4.01 2.32 1.43", "In -4.01 2.32 -1.43", "Se -2.00 1.16 2.78", "Se -2.00 1.16 -2.78", "In 0.00 -4.63 1.39", "In 0.00 -4.63 -1.39", "In -2.00 -1.16 1.43", "In -2.00 -1.16 -1.43", "Se 0.01 -2.32 2.68", "Se 0.01 -2.32 -2.68"], "top_of_the_path": ["Rh -0.24 -0.14 1.90", "In 0.06 2.43 1.29", "In 0.08 2.42 -1.49", "Se 2.02 1.17 2.71", "Se 2.03 1.17 -2.77", "Se -0.01 4.64 2.67", "Se 0.02 4.71 -2.80", "In 2.14 -1.16 1.29", "In 2.14 -1.14 -1.49", "Se 4.02 -2.33 2.67", "Se 4.09 -2.34 -2.80", "In 3.97 2.30 1.32", "In 4.01 2.32 -1.46", "Se -4.32 -2.49 2.89", "Se -3.87 -2.23 -2.46", "In -4.03 2.32 1.37", "In -4.00 2.33 -1.40", "Se -2.06 1.35 2.78", "Se -1.96 1.12 -2.54", "In -0.01 -4.65 1.38", "In 0.02 -4.63 -1.40", "In -2.37 -1.37 1.78", "In -1.86 -1.07 -1.06", "Se 0.14 -2.46 2.78", "Se -0.01 -2.26 -2.54"]}, "run_times": ["relaxation with r²SCAN+rVV10 in our DFT code (4 atoms): 9 s on 8 vCPUs (AMD EPYC).", "starting structures, relaxed by the learned potential PET-MAD-S 1.6 (64 atoms): 29 s on 4 vCPUs (AMD EPYC).", "r²SCAN+rVV10 relaxations in our DFT code, with searches for lower electronic states, 13 runs (64 to 65 atoms): 48 to 877 s each on 16 vCPUs (AMD EPYC, Intel Xeon).", "a search for resting places and paths, by the learned potential PET-MAD-S 1.6 (65 atoms): 314 s on 8 vCPUs (Intel Xeon).", "r²SCAN+rVV10 climbing elastic band in our DFT code, with a search for lower electronic states at its top, 6 runs (65 atoms): 658 to 1,542 s each on 16 vCPUs (AMD EPYC).", "single points in our DFT code, with searches for lower electronic states, by r²SCAN+rVV10, rev-vdW-DF2, RPBE, 5 runs (1 to 65 atoms): 60 to 554 s each on 16 vCPUs (AMD EPYC).", "HSE06+rVV10 single point in our DFT code, started from r²SCAN+rVV10's, with searches for lower electronic states, 3 runs (65 atoms): 707 to 1,028 s each on 16 vCPUs (AMD EPYC, Intel Xeon).", "single points in our DFT code, with searches for lower electronic states, by r²SCAN+rVV10 (64 atoms): 57 s on 16 vCPUs (AMD EPYC).", "HSE06+rVV10 single point in our DFT code, started from r²SCAN+rVV10's, with searches for lower electronic states, 2 runs (1 to 64 atoms): 14 to 27 s each on one H200.", "r²SCAN+rVV10 relaxation of the solid metal in our DFT code (1 atoms): 10 s on 8 vCPUs (AMD EPYC)."]}